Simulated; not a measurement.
{"formula": "RhIr6Pt", "space_group": "P4/mmm", "property": "plasma frequency and Fermi velocity", "method": {"name": "r²SCAN", "program": "The DFT code and BoltzTraP2 26.3.1", "known_error": "In our tests on 28 metals, its plasma frequencies missed the measured ones by 13% in the median and were mostly too high, most of all in the magnets Fe and FeSn, at 1.7 and 2.6 times the measured."}, "notes": ["BoltzTraP2 interpolated the bands from 15356 irreducible k-points. The sums over the Fermi surface are at 300 K, without spin–orbit coupling. The plasma frequency is Drude's, unscreened. All electrons are taken to have one mean free path λ, which isn't calculated. Correlations that make electrons heavier are left out."], "structure": {"cell": {"a": 3.849, "c": 7.702}, "sites": [["Rh", "1a", 0, 0, 0], ["Ir", "1c", 0.5, 0.5, 0], ["Ir", "1d", 0.5, 0.5, 0.5], ["Ir", "4i", 0, 0.5, 0.2462], ["Pt", "1b", 0, 0, 0.5]], "relaxed_in": "r²SCAN", "starting_structure": "a calculated one from the Alexandria database"}, "values": {"plasma_frequency_eV": 8.4, "rms_fermi_velocity_1e5_m_per_s": 6.14, "resistivity_times_mean_free_path_1e-16_ohm_m2": 4.62, "lowest_plasma_frequency_eV": 8.05, "highest_plasma_frequency_eV": 8.58, "resistivity_times_mean_free_path_along_best_axis_1e-16_ohm_m2": 4.44, "resistivity_times_mean_free_path_along_worst_axis_1e-16_ohm_m2": 5.04}, "ground_state": {"method": "r²SCAN", "program": "dft", "energy_above_hull_meV_per_atom": 54, "magnetic_order": "none"}, "notes_on_the_results": {"notes": ["The plasma frequency is 8.58 eV in the ab plane and 8.05 along c, with a root mean square of 8.40. On their own k-mesh, these sums have 1.02 states per eV and atom at the Fermi level.", "The resistivity times λ is 4.44 × 10⁻¹⁶ Ω m² in the ab plane and 5.04 along c, with a harmonic mean of 4.62."]}, "run_times": {"this_property": ["r²SCAN single point with band energies, 2 runs (8 atoms, 384 k-points): 10 s (bands at 175 k-points) and 27 s (bands at 75 k-points) on 4 vCPUs.", "r²SCAN single point with band energies, 32 runs (8 atoms, 384 k-points): from 7 s (bands at 320 k-points) to 26 s (bands at 1,097 k-points) on 16 vCPUs, summing to 8.2 min.", "BoltzTraP2, band interpolation and Boltzmann transport, 5 runs (8 atoms, 12 bands): from 9 s (75 irreducible k-points) to 85 s (2,888 irreducible k-points) on 4 vCPUs (AMD EPYC), summing to 2.2 min.", "BoltzTraP2, band interpolation and Boltzmann transport, 2 runs (8 atoms, 12 bands): 4.8 min (7,500 irreducible k-points) and 21 min (15,356 irreducible k-points) on 32 vCPUs.", "Together these used 16 vCPU-hours."]}}